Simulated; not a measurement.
{"formula": "CeCu2Si2", "space_group": "I4/mmm", "property": "relaxed structure and ground state", "method": {"name": "revPBE", "program": "dft", "in_general": "The crystal is relaxed with density functional theory in a plane-wave PAW code, using revPBE, a GGA functional, with spin. DFT starts from a learned potential's guess (PET-MAD or PET-OMat) where that lies near the starting structure, and from the starting structure too where the guess goes far. A few collinear magnetic orders are tried wherever a moment survives, and the relaxation keeps the starting symmetry unless such an order lowers it. All this is at 0 K, for perfectly ordered crystals, without zero-point energy, spin–orbit coupling, a Hubbard U or long-range dispersion forces."}, "notes": ["Ce's 4f electrons are in the valence. Functionals often place such levels poorly, and we haven't tested revPBE on them."], "values": {"volume_Å3_per_atom": 16.71, "density_g_per_cm3": 6.43, "formation_energy_eV_per_atom": -0.569, "band_gap_eV": 0.0, "magnetic_order": "antiferromagnetic", "net_spin_moment_μB_per_formula_unit": 0.0, "largest_atomic_spin_moment_μB": 0.43}, "structure": {"cell": {"a": 4.105, "c": 9.914}, "sites": [["Ce", "2a", 0, 0, 0], ["Cu", "4d", 0, 0.5, 0.25], ["Si", "4e", 0, 0, 0.3799]], "relaxed_in": "revPBE", "starting_structure": "a measured one from the Crystallography Open Database", "before_relaxation": {"space_group": "I4/mmm", "cell": {"a": 4.092, "c": 9.91}, "sites": [["Ce", "2a", 0, 0, 0], ["Cu", "4d", 0, 0.5, 0.25], ["Si", "4e", 0, 0, 0.3794]]}}, "measured": ["Measured at 198 K: a = 4.092 Å and c = 9.910 Å (Cao et al., Crystal Growth & Design, 2011; COD 4500157). The relaxed volume is 0.7% larger. In the measured cell, the relaxed fractional coordinates put every atom within 0.01 Å of its measured place."], "notes_on_the_results": {"notes": ["Relaxed CeCu₂Si₂: space group I4/mmm, 5 atoms in the primitive cell, 16.71 Å³ per atom, 6.43 g/cm³", "Neighbours: Ce has 8 Si at 3.14 Å and 8 Cu at 3.22 Å. Cu has 4 Si at 2.42 Å, 4 Cu at 2.90 Å and 4 Ce at 3.22 Å. Si has 1 Si at 2.38 Å, 4 Cu at 2.42 Å and 4 Ce at 3.14 Å.", "Formation energy: −0.569 eV per atom, from fcc Ce (space group Fm-3m), fcc Cu (space group Fm-3m) and Si (space group Fd-3m).", "Magnetism: undecided, since the lowest states are too close to rank with confidence. One has a net moment of 0.3 μB per formula unit, and the results here are for another, which is antiferromagnetic, with no net moment. Spins are parallel out to 4.11 Å, and opposed in all of the Ce–Ce pairs at 5.74 Å and in none at 5.81 Å. The spins form alternating (001) layers, 5.0 Å apart. The moments within atomic spheres, whose radii are about 0.4 of each atom's shortest bond and so grow with it, are Ce ±0.43 μB. DFT often gives a metal weak moments that the real one lacks, so these may not be real.", "This is the lowest state found from five collinear starts. On the structure relaxed from parallel spins, rougher runs with fewer k-points give the states these energies in meV per Ce, by the share of Ce–Ce pairs that are opposed: this order (none at 4.11 Å and all at 5.74 Å), −2.8; half at 4.11 Å and half at 5.74 Å, −2.0; no moments, −1.0; all at 4.11 Å and half at 5.74 Å (0.3 μB on Ce), −0.1; parallel, 0. With the full k-points, and relaxed only where that promised a gain, this state lies 3.0 meV per Ce below parallel spins. This order promised next to none, so its structure is the one to which the parallel start relaxed.", "Band gap (revPBE): none, so it is a metal. The density of states at the Fermi level, averaged over about 0.1 eV, is 0.92 per eV per atom."]}, "run_times": {"this_calculation": ["revPBE single point, 18 runs: from 3 s (5 atoms, 400 k-points, light settings) to 81 s (10 atoms, 576 k-points, spin-polarised) on 4 vCPUs, summing to 12 min.", "revPBE single point (5 atoms, 1,125 k-points, spin-polarised): 27 s on 16 vCPUs (AMD EPYC).", "revPBE relaxation, 2 runs (5 atoms): 17 s (1,152 k-points, 4 steps) and 81 s (512 k-points, spin-polarised, 5 steps) on 4 vCPUs.", "revPBE single point with band energies (10 atoms, 576 k-points, bands at 148 k-points, spin-polarised): 23 s on 16 vCPUs (AMD EPYC).", "Together these used 66 vCPU-minutes."]}}